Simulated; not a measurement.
{"formula": "TiTaMn4", "space_group": "F-43m", "property": "plasma frequency and Fermi velocity", "method": {"name": "r²SCAN", "program": "The DFT code and BoltzTraP2 26.3.1", "known_error": "In our tests on 28 metals, its plasma frequencies missed the measured ones by 13% in the median and were mostly too high, most of all in the magnets Fe and FeSn, at 1.7 and 2.6 times the measured."}, "notes": ["BoltzTraP2 interpolated the bands from 135 irreducible k-points. The sums over the Fermi surface are at 300 K, without spin–orbit coupling. The plasma frequency is Drude's, unscreened. All electrons are taken to have one mean free path λ, which isn't calculated. Correlations that make electrons heavier are left out.", "These are the figures of the magnetic order that is given, and can change much with that order.", "The remaining notes are on the crystal's structure and ground state.", "r²SCAN can give a metal moments that are too large, or that the real one lacks, and can choose the wrong order."], "caution": "The crystal's structure or ground state is in some doubt; see the notes after the results.", "structure": {"cell": {"a": 6.881}, "sites": [["Ti", "4a", 0, 0, 0], ["Ta", "4c", 0.25, 0.25, 0.25], ["Mn", "16e", 0.6254, 0.6254, 0.6254]], "relaxed_in": "r²SCAN", "starting_structure": "a calculated one from the Alexandria database"}, "values": {"plasma_frequency_eV": 2.81, "rms_fermi_velocity_1e5_m_per_s": 2.13, "resistivity_times_mean_free_path_1e-16_ohm_m2": 14.2}, "ground_state": {"method": "r²SCAN", "program": "dft", "energy_above_hull_meV_per_atom": 46, "magnetic_order": "antiferromagnetic"}, "notes_on_the_results": {"notes": ["On their own k-mesh, these sums have 0.90 states per eV and atom at the Fermi level.", "The remaining notes are on the crystal's structure and ground state.", "In its magnetic order, a distortion strains the crystal by up to 1.0% and shifts atoms by up to 0.03 Å, which is averaged out in the structure that is given."]}, "run_times": {"this_property": ["r²SCAN single point with band energies, 3 runs (12 atoms, 500 k-points, spin-polarised): from 25 s (bands at 60 k-points) to 65 s (bands at 320 k-points) on 16 vCPUs (AMD EPYC), summing to 2.0 min.", "BoltzTraP2, band interpolation and Boltzmann transport, 2 runs (12 atoms, 14 bands): 5 s (135 irreducible k-points) and 6 s (60 irreducible k-points) on 4 vCPUs (AMD EPYC).", "Together these used 32 vCPU-minutes."]}}